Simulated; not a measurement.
{"property": "migration barrier of a dopant or an impurity", "host": "TiN", "host_structure": "rock-salt", "guest": "W", "defect": "W on a site of Ti, paired with a vacancy of Ti", "definition": "The highest point of the lowest path that was found on which the guest can travel without end in at least one direction, counted from the defect's lowest form (a form is a relaxed local minimum). As for diffusion in equilibrium, the path needn't pass through that form, though a guest that starts there has to get out of it first. Only paths on which the vacancy stays within 4.3 Å of the guest's site count, so the path has any way that the vacancy needs round the guest as well as their exchange. At most one host atom may be on a site of another element, and it has to stay near the guest. It leaves out the energy to form the vacancy.", "method": "Plane-wave PAW DFT in our DFT code, on the host's r²SCAN lattice, with the supercell fixed and all atoms free. Forms were relaxed from many starts and joined by climbing-image elastic bands, in r²SCAN at 420 eV, in 128 sites with 2×2×2 k-points. In all it took 9 relaxations and 8 bands in r²SCAN. r²SCAN's barrier is from single points on the deciding structures, at 520 eV with 4×4×4 k-points. It has no spin polarisation. There is no zero-point, thermal, spin–orbit or added dispersion term.", "known_errors": "r²SCAN missed 10 measured activation energies of solutes in Cu and Al by 0.23 eV on average (at worst 0.56 too low). No other host was checked. The search can miss a lower form or path. A second one, with other random starts and twice the effort, moved 3 of 97 barriers by over 0.1 eV. VASP, on the same structures, came within 0.02 eV of 18 r²SCAN barriers of closed-shell defects in hosts with a gap, on average, and 0.11 at worst.", "migration_barrier_eV": {"r2SCAN": 4.4}, "r2SCAN_barrier_is_for_travel": "in all three dimensions", "highest_hop_in_which_the_guest_moves": {"top_over_the_lowest_form_eV": {"r2SCAN": 4.4}, "top_over_its_own_lower_end_in_r2SCAN_as_relaxed_eV": 4.48}, "directions": {"about": "These are r²SCAN's as relaxed, and those by extent count from form A. Directions and planes are in the conventional cell, and stand for their equivalents, which together may span more dimensions than one path does. All but the lowest had a lighter search, and so are upper bounds.", "r2SCAN_barriers_by_extent_of_travel_eV": {"in all three dimensions": 4.48}}, "path": {"about": "Structures and energies here are r²SCAN's as relaxed, before the final single points, and energies count from form A. A letter stands for all of a form's copies by symmetry, and a hop may be taken either way. Up to five of the lowest forms are listed, with those on the path. Other atoms than those named may lie well off their sites.", "forms": {"A": {"r2SCAN_energy_eV": 0.0, "is": "W on a site of Ti, with a site of Ti empty 3.0 Å from its own. Nearest to the guest are 6 N at 2.08 to 2.18 Å."}, "B": {"r2SCAN_energy_eV": 0.09, "is": "W on a site of Ti, with a site of Ti empty 4.2 Å from its own. Nearest to the guest are 6 N at 2.13 to 2.15 Å."}}, "hops": [{"hop": 1, "between": ["A", "A"], "largest_moves": "W by 2.8 Å", "r2SCAN_energies_along_it_eV": [0.0, 0.91, 3.78, 4.48, 4.04, 2.38, 0.57, 0.01], "is_the_highest": true}, {"hop": 2, "between": ["A", "A"], "largest_moves": "Ti by 2.8 Å", "r2SCAN_energies_along_it_eV": [0.0, 0.78, 3.06, 3.91, 3.36, 1.9, 0.49, 0.0]}], "a_sequence_of_hops_that_repeats": [1, 2], "at_the_highest_saddle": "Nearest to the guest are 4 N at 1.89 to 2.08 Å."}, "r2SCAN_as_relaxed_by_sites_in_the_supercell_eV": {"128": 4.48}, "structures": {"about": "The cells are the host's r²SCAN ones. The atoms are those within 4.5 Å of the guest, in Å from it, as r²SCAN relaxed them. The saddle needn't lie beside the lowest form.", "space_group": "Fm-3m (225)", "conventional_cell_ang": [[4.233, 0.0, 0.0], [0.0, 4.233, 0.0], [0.0, 0.0, 4.233]], "supercell_ang": [[0.0, 8.465, 8.465], [8.465, 0.0, 8.465], [8.465, 8.465, 0.0]], "lowest_form": ["W 0.00 0.00 0.00", "N -0.09 2.07 0.00", "N 2.07 -0.09 0.00", "N -0.06 -0.06 -2.14", "N -0.06 -0.06 2.14", "N -2.18 -0.05 0.00", "N -0.05 -2.18 0.00", "Ti 0.00 2.05 -2.06", "Ti 2.05 0.00 -2.06", "Ti 0.00 2.05 2.07", "Ti 2.05 0.00 2.07", "Ti -2.22 2.05 0.00", "Ti 2.05 -2.22 0.00", "Ti -2.18 -0.06 -2.12", "Ti -0.05 -2.19 -2.12", "Ti -2.19 -0.06 2.13", "Ti -0.05 -2.19 2.13", "Ti -2.16 -2.17 0.00", "N 2.06 2.05 -2.18", "N 2.06 2.06 2.18", "N -2.16 2.05 -2.11", "N 2.06 -2.16 -2.11", "N -2.16 2.05 2.11", "N 2.06 -2.16 2.11", "N -2.17 -2.17 -2.11", "N -2.17 -2.17 2.12", "Ti -0.01 4.11 0.00", "Ti 4.12 -0.01 0.00", "Ti -0.05 -0.06 -4.25", "Ti -0.06 -0.06 4.25", "Ti -4.29 -0.06 0.00", "Ti -0.05 -4.29 0.00"], "highest_saddle": ["W 0.00 0.00 0.00", "N -1.29 1.30 0.46", "N 1.30 -1.29 0.46", "N 0.99 0.99 -1.54", "N -0.98 -0.98 -1.55", "Ti -1.19 1.19 -1.83", "Ti 1.19 -1.19 -1.83", "N -1.05 -1.05 2.52", "N 1.05 1.05 2.52", "Ti 1.04 -1.04 2.54", "Ti -1.04 1.04 2.54", "N -3.25 -1.04 0.42", "N -1.04 -3.25 0.42", "N 1.05 3.25 0.42", "N 3.25 1.05 0.42", "Ti 1.04 -3.26 0.43", "Ti -3.26 1.04 0.43", "Ti -1.04 3.27 0.44", "Ti 3.27 -1.04 0.44", "Ti -3.18 -1.06 -1.64", "Ti -1.06 -3.18 -1.64", "Ti 3.18 1.06 -1.64", "Ti 1.06 3.18 -1.64", "N -3.22 1.08 -1.71", "N 1.08 -3.22 -1.71", "N -1.08 3.22 -1.71", "N 3.22 -1.08 -1.71", "Ti 1.05 1.05 -3.78", "Ti -1.05 -1.05 -3.78", "Ti -3.12 -1.05 2.47", "Ti -1.05 -3.12 2.47", "Ti 1.05 3.12 2.47", "Ti 3.12 1.05 2.47", "N -1.07 1.07 -3.85", "N 1.07 -1.07 -3.85", "N -3.19 1.07 2.54", "N 1.07 -3.19 2.54", "N -1.06 3.19 2.54", "N 3.19 -1.06 2.54", "Ti -3.12 -3.12 0.42", "Ti 3.13 3.13 0.42"]}, "warnings_in_any_run_including_those_set_aside": {"cutoff_below_recommended": "The cutoff of 420 eV is below the recommended 500 eV.", "neb_electronic_states": "The barrier may be based on energies from two different electronic states.", "neb_end_point": "The last end point has a residual force of 0.0753 eV/Å, so the barrier from this end point is underestimated."}, "run_times": ["a stretch of the search, which is many r²SCAN relaxations and elastic bands, in our DFT code, 2 runs (127 atoms): 1,325 to 5,359 s each on 16 vCPUs (AMD EPYC).", "r²SCAN single point, at the higher cutoff and on the finer mesh, in our DFT code, 3 runs (127 atoms): 375 to 425 s each on 16 vCPUs (AMD EPYC)."]}